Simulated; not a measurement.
{"formula": "YScNiCu", "space_group": "Amm2", "property": "plasma frequency and Fermi velocity", "method": {"name": "r²SCAN", "program": "The DFT code and BoltzTraP2 26.3.1", "known_error": "In our tests on 28 metals, its plasma frequencies missed the measured ones by 13% in the median and were mostly too high, most of all in the magnets Fe and FeSn, at 1.7 and 2.6 times the measured."}, "notes": ["BoltzTraP2 interpolated the bands from 434 irreducible k-points. The sums over the Fermi surface are at 300 K, without spin–orbit coupling. The plasma frequency is Drude's, unscreened. All electrons are taken to have one mean free path λ, which isn't calculated. Correlations that make electrons heavier are left out."], "values": {"plasma_frequency_eV": 3.92, "rms_fermi_velocity_1e5_m_per_s": 4.19, "resistivity_times_mean_free_path_1e-16_ohm_m2": 14.4, "lowest_plasma_frequency_eV": 2.97, "highest_plasma_frequency_eV": 4.4, "resistivity_times_mean_free_path_along_best_axis_1e-16_ohm_m2": 11.7, "resistivity_times_mean_free_path_along_worst_axis_1e-16_ohm_m2": 24.9}, "structure": {"cell": {"a": 4.284, "b": 3.581, "c": 9.829}, "sites": [["Y", "2a", 0, 0, 0], ["Sc", "2b", 0.5, 0, 0.2802], ["Ni", "2a", 0, 0, 0.719], ["Cu", "2b", 0.5, 0, 0.5761]], "relaxed_in": "r²SCAN", "starting_structure": "a calculated one from the Alexandria database"}, "ground_state": {"method": "r²SCAN", "program": "dft", "energy_above_hull_meV_per_atom": 56, "magnetic_order": "none"}, "notes_on_the_results": {"notes": ["The plasma frequency is 4.40 eV along a, 4.24 along b and 2.97 along c, with a root mean square of 3.92. On their own k-mesh, these sums have 0.63 states per eV and atom at the Fermi level.", "The resistivity times λ is 11.7 × 10⁻¹⁶ Ω m² along a, 12.2 along b and 24.9 along c, with a harmonic mean of 14.4."]}, "run_times": {"this_property": ["r²SCAN single point with band energies, 3 runs (4 atoms, 576 k-points): from 19 s (bands at 192 k-points) to 26 s (bands at 434 k-points) on 4 vCPUs (AMD EPYC), summing to 69 s.", "BoltzTraP2, band interpolation and Boltzmann transport, 2 runs (4 atoms, 4 bands): 6 s (192 irreducible k-points) and 6 s (434 irreducible k-points) on 4 vCPUs (AMD EPYC).", "Together these used 5.4 vCPU-minutes."]}}